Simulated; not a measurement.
{"fragment": "Al(CH3CH(CH2)CH3)Cl", "formula": "AlC4H9Cl", "abbreviations": {"CH3CH(CH2)CH3": "isobutyl, C4H9"}, "face": "θ-CuAl₂(001)", "about": "Part of a network of reactions for the thermal atomic layer deposition of CuAl2 on itself. The slab was cut from the crystal at rev-vdW-DF2's lattice (a = 6.044, c = 4.870 Å), and is 7.1 Å thick, with its lowest 55% of atoms held and Al outermost. In rev-vdW-DF2 it had the lowest surface energy of 29 endings of 9 low-index faces that aren't polar, each in its smallest cell, at chemical potentials midway between those of the film's equilibria with its two neighbouring solids. In rev-vdW-DF2's tests of this slab with Cl, CO and an adatom, a finer k-mesh than the energies' moved an energy of adsorption by up to 0.07 eV (5.8%), a wider cell (where the site was the same) by 0.02 eV (1.8%), and more held layers by 0.10 eV (8.0%), where the percentages are of those energies' mean size. The film is taken to be this form of the crystal, though it may grow in another, or be amorphous.", "method": "Plane-wave PAW DFT. rev-vdW-DF2 made the structures and vibrations, from starts that learned potentials proposed, and r²SCAN+rVV10, optB88-vdW and RPBE are single points on those structures. optB88-vdW is close kin to rev-vdW-DF2, so their agreement shows little, and RPBE has no dispersion, so it binds large fragments too weakly. A star marks what is adsorbed. Each fragment is alone in its cell on a clean face, where a film that grows is crowded and rough. Energies are electronic, with no zero-point energy unless they say so. The slab is Al64Cu24, with its lowest 48 atoms held, in a cell of 1.46 nm² by 25 Å, with a dipole correction. Its k-mesh is 3×3 for structures and 3×3 for energies, which are extrapolated from a Gaussian smearing of 0.2 eV. Each energy had a search for lower electronic states. rev-vdW-DF2's also tested for a magnet, and the other methods have spin only where it found one. Free molecules and solids were relaxed in rev-vdW-DF2 too, in cells and meshes of their own, and each method has one cutoff for them and the slab. Atoms count as bonded within 1.22 times the sum of their covalent radii plus 0.1 Å, and hollows of different stacking aren't told apart. Wavenumbers are with the slab held still, so by the reduced mass the stretch of a bond to one of its atoms is too low, by up to about half where that atom is much the lighter.", "search": "The learned potential PET-MAD relaxed 112 starts, which were made by docking it at random sites. It then tried 96 changes to the lowest. Another learned potential relaxed 144 more starts. DFT relaxed 5 of the proposed structures.", "known_errors": ["Against 9 binding energies of H, O and small molecules on Ru, Rh and Ir, derived from measurements, the mean absolute error was 0.33 eV (29% of the mean size) in rev-vdW-DF2, 0.49 (43%) in r²SCAN+rVV10, 0.33 (29%) in optB88-vdW and 0.29 (25%) in RPBE. In rev-vdW-DF2, all of them were too strong. RPBE's error is mostly that of NH₃ and two alkanes, which it binds too weakly or not at all. In rev-vdW-DF2, 7 differences between them of over 0.2 eV (0.61 on average) were 25% off, and 100% had the right sign. So rev-vdW-DF2 missed our pass mark (0.2 eV and 25%, with differences under 50% off and 85% right in sign). Trends between faces are barely tested. No measured case had a halogen, a precursor or a large ligand, or was on Mo or a compound.", "In all 26 whole reactions that were checked against tabulated enthalpies (of metal halides, carbonyls and RuO₄), all four methods put the way from the gaseous precursor to the film too far uphill, by a mean 1.6 to 1.9 eV a molecule (47% to 57% of the mean size). Their spread doesn't show this error, and how it's shared among the steps is unknown.", "A random 75 early fragments were searched again, about three times as hard and from another seed. In rev-vdW-DF2 that found a state over 0.1 eV lower (3% of a mean formation energy) in 6 of them, by at most 0.8 eV. The larger ones among them had had about 50 to 65 starts on PET-MAD, where later ones have 112."], "first_starts_that_became_something_else_on_PET-MAD": {"AlCl* + CH3CH(CH2)CH3*": 3, "Al* + CH3CH(CH2)CH3* + Cl*": 1}, "formation_energy_eV": {"reaction": "Al(solid) + 4 CH4(g) + HCl(g) → Al(CH3CH(CH2)CH3)Cl* + 4 H2(g)", "rev-vdW-DF2": 0.32, "r²SCAN+rVV10": 0.6, "optB88-vdW": 0.0, "RPBE": 1.66, "range": "1.66 eV, 257% of their mean size (0.60 eV without RPBE)", "signs": "too near zero to tell"}, "in_rev-vdW-DF2": {"bonded": "Al to 2 Al; Cl to 1 Al", "bonds_to_the_slab_Å": {"Al1–Al(s)": [2.61, 2.61], "Cl15–Al(s)": [2.38]}, "own_bonds_Å": {"Al1–C2": 1.99, "C2–C5": 1.54, "C5–C7": 1.53, "C5–C11": 1.53, "Al1–Cl15": 2.34}, "bader_charge_e": -0.0, "bader_charges_e": {"Al1": 1.61, "C2": -0.66, "C5": 0.09, "C7": 0.01, "C11": 0.01, "Cl15": -0.89}, "work_function_eV": {"clean": 4.06, "with_it": 4.11}, "largest_move_of_a_slab_atom_Å": 0.57, "poses_and_their_eV_above_it_on_the_structures_mesh": [["Al to 2 Al; Cl to 1 Al", 0.0], ["Al to 2 Al; Cl to 1 Al", 0.02], ["Al to 4 Al and 1 Cu; Cl to 1 Al", 0.23]], "structure_Å": "Al1 0.00 0.00 2.23; C2 0.50 0.50 4.09; H3 0.82 -0.44 4.58; H4 -0.44 0.80 4.58; C5 1.57 1.59 4.28; H6 1.72 1.73 5.37; C7 2.92 1.16 3.70; H8 3.70 1.92 3.88; H9 3.26 0.21 4.14; H10 2.85 1.01 2.61; C11 1.12 2.93 3.71; H12 0.16 3.26 4.14; H13 0.97 2.86 2.61; H14 1.87 3.72 3.89; Cl15 -1.64 -1.64 2.54; Al(s) 1.36 -1.15 0.32; Al(s) -1.15 1.36 0.32; Al(s) -2.00 -2.00 0.21"}, "run_times": ["a search for a fragment's poses with the learned potential PET-MAD (103 atoms): 1,243 s on 16 vCPUs (Intel Xeon).", "relaxations with a learned potential, and not DFT (103 atoms): 28 s on one shared H100.", "rev-vdW-DF2 relaxation of a slab, 6 runs (88 to 103 atoms): 45 to 1,096 s each on 16 vCPUs (AMD EPYC, Intel Xeon).", "rev-vdW-DF2 single point on a slab, with a search for lower electronic states, 3 runs (88 to 103 atoms): 29 to 920 s each on 16 vCPUs (AMD EPYC, Intel Xeon).", "r²SCAN+rVV10 single point on a slab, with a search for lower electronic states, 2 runs (88 to 103 atoms): 112 to 127 s each on 16 vCPUs (AMD EPYC).", "optB88-vdW single point on a slab, with a search for lower electronic states, 2 runs (88 to 103 atoms): 32 to 94 s each on 16 vCPUs (AMD EPYC, Intel Xeon).", "RPBE single point on a slab, with a search for lower electronic states, 2 runs (88 to 103 atoms): 34 to 51 s each on 16 vCPUs (AMD EPYC).", "rev-vdW-DF2 force constants of an adsorbate by finite differences in the DFT code, 3 runs (103 atoms): 1,025 to 1,136 s each on 16 vCPUs (Intel Xeon)."]}